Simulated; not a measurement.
{"property": "capture of carriers at a defect's level", "host": "β-Si₃N₄", "formula": "Si3N4", "space_group": "P6_3/m", "defect": "Hf on a site of Si next to O on a site of N", "symbol": "Hf_Si–O_N", "level": "(0/-1)", "lies_on": "site 1 of N's 2 kinds (3 Si at a mean 1.73 Å in the crystal)", "method": "Every value is calculated by DFT, and not measured, in our plane-wave PAW DFT code. Each is under its method's name: the screened hybrid HSE06; DD-r²SCAN, which is r²SCAN with a share of 1/ε∞ = 0.248 of unscreened exact exchange; the middle-range hybrid HISS; or plain r²SCAN, whose gap is too narrow. The cell has 168 sites, on r²SCAN's lattice, with one mean-value k-point and smooth cutoffs centred on 510 eV (HSE06 and HISS) and 540 eV (DD-r²SCAN and r²SCAN). Each charge's start came from a search of many sites, shapes and spins in r²SCAN and HSE06, on an earlier build. HSE06 relaxed those starts. To find two states that a downhill path joins, one charge's structure is then given the other charge and relaxed. Each method relaxed both states at those spins, and followed each along the line through the minima, with closed shells kept unpolarised. Lower electronic states were searched for at both minima's structures, and not at the other points. The points take a looser SCF tolerance than the default, which moved a test's energy by under 0.2 meV. Where the carrier leaves its orbital on the defect, the difference of the two curves is extended as a straight line. Levels have Kumagai and Oba's correction (Phys. Rev. B 89, 195205), and count from that method's own band edges. The ions beyond the cell are added, as a second vibration that a point charge displaces, to the relaxation energies, Huang–Rhys factors, light, barriers and cross-sections. Cross-sections follow Alkauskas, Yan and Van de Walle (Phys. Rev. B 90, 075202), on each method's anharmonic curves. All take HSE06's electron–phonon coupling with the bands within 26 meV of the edge, uncorrected for the cell's charge, and a point charge's Sommerfeld factor at HSE06's harmonic mean mass. That analysis is by our own code. There is no spin–orbit coupling, dispersion term, vibrational entropy or narrowing of the gap by vibrations.", "lab_check": {"result": "This kind missed most of the marks that were set before it was compared with measurements. Only its levels passed. The figures are HSE06's, mostly for Si, Ge and GaN, and no gate oxide or silicon nitride was checked.", "levels": "Passed in HSE06 and DD-r²SCAN, and missed in the other two. 55 of 57 were found, and missed by 0.13 eV on average (10% of the gap), and by up to 0.67. DD-r²SCAN's missed by 0.13, HISS's by 0.18 and r²SCAN's by 0.28. Differences within a host missed by 0.14 eV, which is 90% of their mean size, though those over 0.2 eV had the right sign in 93% of pairs. The only three in oxides (Ga₂O₃ and ZnO) were all about 0.4 eV too shallow (34 to 71% of their depth). HSE06's gaps of GaN and AlN are 8% too narrow, and the other hybrids' 5 to 16% too wide. Oxides' gaps may be further off.", "relaxation_energies": "Missed. 20 were too large by 0.17 eV on average (53% of the measured mean), as an offset and not a factor, and the other hybrids' were larger still. In GaN about 0.07 eV of that comes from how the measured ones are defined. Changes within a host were good to 28%, and those over 0.1 eV had the right sign in 96% of pairs. Ten phonon energies were 37% too low, largely as they leave out the ions beyond the cell.", "light": "Missed. All 16 energies were too low, by 0.45 eV on average (17%; DD-r²SCAN's missed by 12% and HISS's by 11%) and by up to 1.3 in ZnO, though changes over 0.2 eV within a host all had the right sign. Ten widths in GaN were within 11% on average, but their order was unreliable.", "cross_sections": "Missed badly. 30 of 44 got a value. The 16 that release under three times their relaxation energy were off by a median factor of 10, and by up to 10⁵. The other 14 were off by a median factor of about 6,000, and by up to 10¹⁰ or more, nearly all too low, as were all 7 at attractive centres.", "barriers": "Missed. The cross-sections' own had a value for only 11, which missed by 0.02 eV on average, or as much as their size. Of the 16 classical barriers on the curves, 8 were under 0.1 eV, and the rest were 0.12 to 2.3 eV. So a high barrier or a small cross-section here doesn't show that the real capture is slow."}, "known_error": "A random sample, of 69 levels of 25 defects, was repeated in HSE06 in a cell about twice as large, at one k-point. In gaps over 2 eV the levels moved by 0.3% of the gap on average, the relaxation energies by 1.5% of their mean and the barriers by 5% of theirs. In narrower gaps those were 1.3%, 7% and 27%, the last mostly in a few cases. Cross-sections typically moved under twofold, but at worst by over 10⁵ (in Ge). By the later, fuller set of those repeats, about one in nine distances between the minima, and one in seven Huang–Rhys factors, moved by 10% or more. Searching 26 crossings in all coordinates changed their barriers by about 20% of their mean, and lowered 5 by over 0.1 eV. In a small cell, VASP's HSE06 repeated 172 sums of the two relaxation energies to 0.3% of their mean in the wider gaps, and to 0.5% in the narrower. In one more it ended in another electronic state, and was 55% higher. A barrier that rests on an extended curve is rough. Searching 61 defects again, with three times the random moves, found a lower state at 7 of their 183 stable charges (4%).", "definitions": "Q is the mass-weighted distance along the straight line from the higher charge's minimum (x = 0) to the lower's (x = 1). A charge's relaxation energy is its energy at the other's structure above its own minimum. Its phonon energy is from the cell's curvature along Q about that minimum, and its Huang–Rhys factor counts the phonons in its relaxation. A barrier on the curves is the least classical energy at which the two states meet, with the carrier at its band's edge. Tunnelling or a crossing off the line can make a real activation energy far lower, and a repulsive centre's field adds to it. Marcus's is (released − λ)²/4λ, for the mean relaxation energy λ, where the two are within twofold. A capture is inverted if it releases more than the final charge's relaxation energy. Light's energies are vertical ones, between the level and that band's edge. They're given where they lie in the gap and both charges keep the carrier on the defect, and don't show that it glows. A width is at half height, for a Gaussian. It takes one vibration along the line for all those in the cell, and so is narrower than they would give wherever soft and stiff ones both take part. A cross-section is for direct capture by many phonons alone, into one final structure, and is the coefficient over √(3kT/m), with the density-of-states mass. It leaves out capture through excited or hydrogen-like states, other vibrations, Auger capture and light, so a real one can be far larger. The carrier is taken to be in its band, though many oxides trap holes by themselves. A host's atom between the sites, with an empty site beside it, has sometimes just swung aside by about 1 Å, with its bonds whole. A small v is a vacancy.", "notes_with_values_in_HSE06_unless_they_name_another_method": ["Some of these results are doubtful; see the notes after them."], "band_gap_eV": {"HSE06": 5.77, "DD-r²SCAN": 6.95, "HISS": 6.62, "r²SCAN": 4.99}, "level_above_valence_band_eV": {"HSE06": 4.62, "DD-r²SCAN": 5.3, "HISS": 5.3, "r²SCAN": 4.01}, "distance_between_the_minima_u½Å": {"HSE06": 2.43, "DD-r²SCAN": 2.37, "HISS": 2.48, "r²SCAN": 2.3}, "longest_move_of_an_atom_Å": {"HSE06": 0.22, "DD-r²SCAN": 0.22, "HISS": 0.23, "r²SCAN": 0.21}, "part_of_each_relaxation_energy_from_ions_beyond_the_cell_eV": 0.21, "states": [{"charge": 0, "net_spin_μB": 1, "structure_in_HSE06": "One Hf lies 0.33 Å from a 4-fold site of Si, with 4 N at 1.99 to 2.61 Å and 1 O at 2.08 Å. One O lies 0.39 Å from a 3-fold site of N, with 2 Si at 1.69 to 1.70 Å and 1 Hf at 2.08 Å. Those two atoms are 2.08 Å apart.", "relaxation_energy_eV": {"HSE06": 1.56, "DD-r²SCAN": 1.6, "HISS": 1.68, "r²SCAN": 1.48}, "phonon_energy_meV": {"HSE06": 42, "DD-r²SCAN": 44, "HISS": 44, "r²SCAN": 43}, "Huang_Rhys_factor": {"HSE06": 33.0, "DD-r²SCAN": 33.0, "HISS": 35.0, "r²SCAN": 31.0}}, {"charge": -1, "net_spin_μB": 0, "structure_in_HSE06": "One Hf lies 0.38 Å from a 4-fold site of Si, with 4 N at 1.99 to 2.60 Å and 1 O at 2.11 Å. One O lies 0.36 Å from a 3-fold site of N, with 2 Si at 1.69 to 1.70 Å and 1 Hf at 2.11 Å. Those two atoms are 2.11 Å apart.", "relaxation_energy_eV": {"HSE06": 1.06, "DD-r²SCAN": 1.15, "HISS": 1.18, "r²SCAN": 1.01}, "phonon_energy_meV": {"HSE06": 45, "DD-r²SCAN": 47, "HISS": 47, "r²SCAN": 45}, "Huang_Rhys_factor": {"HSE06": 21.0, "DD-r²SCAN": 22.0, "HISS": 22.0, "r²SCAN": 19.0}}], "electron_capture": {"reaction": "Hf_Si–O_N(0) + e⁻ → Hf_Si–O_N(-1)", "centre": "neutral", "energy_released_eV": {"HSE06": 1.14, "DD-r²SCAN": 1.65, "HISS": 1.32, "r²SCAN": 0.98}, "barrier_on_the_curves_eV": {"HSE06": 0.0, "HISS": 0.01, "r²SCAN": 0.0}, "Marcus's_barrier_eV": {"HSE06": 0.01, "DD-r²SCAN": 0.01, "HISS": 0.0, "r²SCAN": 0.01}, "emitted_light_eV": {"HSE06": 0.08, "DD-r²SCAN": 0.5, "HISS": 0.15}, "absorbed_light_that_frees_the_carrier_eV": {"HSE06": 2.7, "DD-r²SCAN": 3.25, "HISS": 3.0, "r²SCAN": 2.46}, "doubts_on_the_cross_section": "A value over 6.0e-14 cm² passes what s-wave scattering allows at 300 K, so it only shows that the capture is very fast.", "direct_multiphonon_cross_section_at_300_K_cm²": {"HSE06": 1.7e-13, "DD-r²SCAN": 2.3e-14, "HISS": 1.5e-13, "r²SCAN": 1.7e-13}, "its_range_among_the_hybrids_in_decades": 0.9, "in_HSE06": {"coupling_eV_per_u½Å": 0.12, "coupling_taken_at": "Hf_Si–O_N(-1)", "Sommerfeld_factor_at_300_K": 1.0, "coefficient_at_300_K_cm³_per_s": 2.4e-06, "cross_section_cm²": {"150 K": 2.5e-13, "450 K": 1.4e-13}, "its_activation_energy_near_300_K_eV": -0.01}}, "hole_capture": {"reaction": "Hf_Si–O_N(-1) + h⁺ → Hf_Si–O_N(0)", "centre": "attractive", "energy_released_eV": {"HSE06": 4.62, "DD-r²SCAN": 5.3, "HISS": 5.3, "r²SCAN": 4.01}, "barrier_rests_on_an_extended_curve_in": "DD-r²SCAN, HISS and r²SCAN", "barrier_on_the_curves_eV": {"DD-r²SCAN": "over 2.5"}, "Marcus's_barrier_eV": {"HSE06": 2.09, "DD-r²SCAN": "over 2.5", "HISS": "over 2.5", "r²SCAN": 1.53}, "emitted_light_eV": {"HSE06": 3.07, "DD-r²SCAN": 3.7, "HISS": 3.62, "r²SCAN": 2.53}, "its_width_at_0_K_eV": {"HSE06": 0.72, "DD-r²SCAN": 0.75, "HISS": 0.75, "r²SCAN": 0.72}, "absorbed_light_that_frees_the_carrier_eV": {"HSE06": 5.69, "DD-r²SCAN": 6.45, "HISS": 6.48}, "doubts_on_the_cross_section": "An attractive centre often captures much faster through its hydrogen-like states.", "direct_multiphonon_cross_section_at_300_K_cm²": {"HSE06": "under 1e-24", "DD-r²SCAN": "under 1e-24", "HISS": "under 1e-24", "r²SCAN": 1.4e-24}, "in_HSE06": {"coupling_eV_per_u½Å": 0.0012, "coupling_taken_at": "Hf_Si–O_N(0)", "Sommerfeld_factor_at_300_K": 21.0}}, "agreement_between_methods": {"the_level_lies": {"in the gap's upper half": "HSE06, DD-r²SCAN, HISS and r²SCAN"}, "the_lower_barrier_on_the_curves_is": {"the electron's": "HSE06, DD-r²SCAN, HISS and r²SCAN"}, "the_electron's_capture_is": {"inverted": "HSE06, DD-r²SCAN and HISS", "not inverted": "r²SCAN"}, "the_hole's_capture_is": {"inverted": "HSE06, DD-r²SCAN, HISS and r²SCAN"}, "range_of_λ_among_the_hybrids_as_percent_of_its_mean": 9}, "atoms_in_HSE06": {"orbital_that_takes_the_carrier": "By Löwdin's projections at x = 0.5 and one k-point, which can make like atoms differ, it has 46% on Hf1 (mostly d), 10% on Si4 (mostly p), 10% on Si3 (mostly p) and 6% on N4 (mostly p), and 3% on the half of the atoms that is furthest from the defect.", "columns": "atom | place at x = 0, in Å from the defect's middle | move to x = 1, in Å | moments at x = 0 and 1, in μB", "nearest_atoms": ["Hf1 | -0.72 0.75 0.00 | 0.00 0.07 0.00 | 0.47 0.00", "O1 | 0.72 -0.75 0.00 | -0.01 0.02 0.00 | 0.02 0.00", "Si1 | 2.17 0.13 0.00 | 0.00 0.00 0.00 | 0.02 0.00", "Si2 | 0.27 -2.39 0.00 | -0.01 0.02 0.00 | 0.01 0.00", "N1 | -1.02 1.61 -1.77 | -0.05 -0.05 -0.04 | 0.04 0.00", "N2 | -1.02 1.62 1.77 | -0.06 -0.05 0.04 | 0.04 0.00", "N3 | -2.42 -0.49 0.00 | 0.01 0.00 0.00 | 0.02 0.00", "Si3 | -1.18 3.26 -1.47 | 0.04 -0.10 0.19 | 0.08 0.00", "Si4 | -1.17 3.26 1.48 | 0.04 -0.10 -0.19 | 0.08 0.00", "N4 | -2.03 3.68 0.00 | -0.07 0.18 0.00 | 0.04 0.00", "N5 | 0.43 3.92 -1.44 | 0.02 0.00 -0.01 | 0.01 0.00", "N6 | 0.43 3.92 1.45 | 0.02 0.00 0.01 | 0.01 0.00", "N7 | -2.01 3.76 -2.94 | 0.02 -0.03 0.06 | 0.00 0.00", "N8 | -2.00 3.77 2.95 | 0.02 -0.03 -0.06 | 0.00 0.00", "Si5 | -3.61 4.38 0.00 | -0.06 0.08 0.00 | 0.01 0.00"]}, "curves_in_HSE06": {"columns": "x | Q in u½Å | the cell's energy in eV above its own minimum, of Hf_Si–O_N(0) | of Hf_Si–O_N(-1). Brackets mark a point that the curve leaves out, as one charge's electrons are changing their state there or before it, and a dash one that wasn't obtained.", "points": ["-1.29 | -3.14 | 2.615 | –", "-0.98 | -2.38 | 1.422 | (2.940)", "-0.67 | -1.63 | 0.626 | 2.058", "-0.34 | -0.82 | 0.148 | 1.370", "0.00 | 0.00 | 0.000 | 0.857", "0.25 | 0.61 | 0.078 | 0.542", "0.50 | 1.22 | 0.315 | 0.275", "0.75 | 1.82 | 0.730 | 0.079", "1.00 | 2.43 | 1.351 | 0.000", "1.35 | 3.27 | 2.601 | 0.199", "1.59 | 3.86 | 3.763 | 0.631", "1.84 | 4.48 | 5.257 | 1.429", "2.09 | 5.09 | (6.943) | 2.630"]}, "host_crystal": {"primitive_cell_Å": ["0.0000 0.0000 -2.9061", "3.8027 -6.5865 0.0000", "-7.6055 0.0000 0.0000"], "supercell_matrix": [[0, 2, 1], [0, 1, -1], [-4, -1, 0]], "nearest_image_Å": 13.2, "means_over_directions_in_r²SCAN": {"optical_permittivity": 4.02, "static_permittivity": 7.75, "mean_longitudinal_optical_phonon_meV": 130}, "masses_of_one_band_and_valley_in_HSE06": {"electron": {"density_of_states": 0.71, "harmonic_mean": 0.47}, "hole": {"density_of_states": 1.0, "harmonic_mean": 0.96}}}, "notes_on_the_results": {"notes_with_values_in_HSE06_unless_they_name_another_method": ["Hf_Si–O_N(0) is never the lowest charge (a negative U), by at least 0.22 eV: +1 and -1 are equal at 3.79 eV from the valence band's edge.", "This Hf_Si–O_N(-1) lies 1.05 eV above the lowest that was found at that charge, and so is metastable. The level between the two charges' lowest states is at 3.57 eV from the valence band's edge."]}, "run_times": ["HSE06 relaxation and search for lower electronic states in our DFT code, 4 runs (168 atoms): 18 to 35 s each on one H100.", "HSE06 in our DFT code: both charges' relaxations, the points of both curves, and the searches for lower electronic states (168 atoms): 168 s on one H100.", "HSE06 relaxation of the perfect supercell, and band edges in the primitive cell, in our DFT code (168 atoms): 12 s on one H200.", "HSE06 electron–phonon couplings with the band edges in our DFT code (168 atoms): 117 s on one H100.", "DD-r²SCAN in our DFT code: both charges' relaxations, the points of both curves, and the searches for lower electronic states (168 atoms): 208 s on one H100.", "DD-r²SCAN relaxation of the perfect supercell, and band edges in the primitive cell, in our DFT code (168 atoms): 16 s on one H200.", "HISS in our DFT code: both charges' relaxations, the points of both curves, and the searches for lower electronic states (168 atoms): 295 s on one H100.", "HISS relaxation of the perfect supercell, and band edges in the primitive cell, in our DFT code (168 atoms): 27 s on one H200.", "r²SCAN in our DFT code: both charges' relaxations, the points of both curves, and the searches for lower electronic states (168 atoms): 616 s on 32 vCPUs (Intel Xeon 6975P-C).", "r²SCAN relaxation of the perfect supercell, and band edges in the primitive cell, in our DFT code (168 atoms): 9 s on 32 vCPUs (AMD EPYC)."]}